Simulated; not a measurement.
{"formula": "SrAg2F8", "space_group": "I422", "property": "large polarons", "method": {"name": "r²SCAN, by Fröhlich's model and Feynman's solution of it, from the band masses, the Born charges and the vibrations at Γ", "program": "dft", "known_error": "In our tests on six simple semiconductors and halides, the electrons' coupling lay within 20% of the value that follows from measurements in five (listed by Devreese, arXiv:cond-mat/0004497) and was half of it in CuCl (whose measured phonon we took from memory), and holes, edges of d or f bands and compounds of Pb, Bi or Po weren't tested."}, "notes": ["Masses are in electron masses, at the polar phonons' energy from each band edge, and α is the Fröhlich coupling. The model leaves out short-range forces, which can trap a carrier whatever its α.", "Here k is in the reciprocal vectors of the cell that is given.", "The remaining notes are on the crystal's structure and ground state.", "In our tests on oxides and fluorides of Cu or Ag that is beyond divalent, the gap in r²SCAN was typically 45 to 65% narrower than HSE06's, which may itself be too wide."], "values": {"electron_frohlich_coupling": 8.03, "electron_polaron_binding_meV": null, "electron_polaron_mass_m_e": null, "hole_frohlich_coupling": 7.03, "hole_polaron_binding_meV": null, "hole_polaron_mass_m_e": null, "mean_longitudinal_polar_phonon_meV": 34}, "structure": {"cell": {"a": 5.58, "c": 11.258}, "sites": [["Ag", "4d", 0, 0.5, 0.25], ["Sr", "2a", 0, 0, 0], ["F", "16k", 0.1705, 0.3194, 0.8684]], "relaxed_in": "r²SCAN", "starting_structure": "a calculated one, made by putting other elements into a structure from the Materials Project or the Crystallography Open Database and relaxing it with the learned potential PET-OMat"}, "ground_state": {"method": "r²SCAN", "program": "dft", "energy_above_hull_meV_per_atom": 0, "magnetic_order": "none"}, "notes_on_the_results": {"notes": ["ε∞ is 2.54 and ε₀ is 4.88, and 1/ε∞ − 1/ε₀, as a mean over directions, is 0.188. The longitudinal polar modes that screen most lie between 14 and 77 meV. One mean stands for them only roughly.", "Electrons, at the zone-boundary point k = (0.5, 0.5, 0): the conductivity mass is 3.6, and α uses ⟨√m⟩² = 4.1. Summed over the polar modes, α is 8.03, and with a mean phonon of 34 meV the length √(ħ/2mω) is 5.2 Å. The polaron is bound by 332 meV, and its mass is 260. With the band's anisotropy, the coupling is taken to add to the polaron's mass as α = 9.27 would in a round band. By direction and band, the masses run from about 1.8 to 7.4 or more, so one mass stands for them only roughly. The polaron's binding and mass count as no value, since so strongly coupled a carrier may well trap itself and hop, which a large polaron's model doesn't describe.", "Holes, at the zone-boundary point k = (0, 0, 1): the conductivity mass is 3.1, and α uses ⟨√m⟩² = 3.3. Summed over the polar modes, α is 7.03, and with a mean phonon of 35 meV the length √(ħ/2mω) is 5.8 Å. The polaron is bound by 282 meV, and its mass is 84. With the band's anisotropy, the coupling is taken to add to the polaron's mass as α = 7.82 would in a round band. By direction and band, the masses run from about 2.3 to 7.9 or more, so one mass stands for them only roughly. The polaron's binding and mass count as no value, since so strongly coupled a carrier may well trap itself and hop, which a large polaron's model doesn't describe. Another valley, 0.12 eV further from the gap, is left out."]}, "run_times": {"this_property": ["r²SCAN DFPT Γ-point phonons, permittivity and Born charges with their ground state (11 atoms, 5×5×5 k-mesh, 6×6×6 k-mesh for the field's response in a reduced basis): 4.6 min on 16 vCPUs (Intel Xeon).", "r²SCAN single point with band energies, 4 runs (11 atoms, 75 k-points): from 4 s (bands at 5 k-points) to 15 s (bands at 42 k-points) on 4 vCPUs (AMD EPYC), summing to 37 s.", "Together these used 76 vCPU-minutes."]}}